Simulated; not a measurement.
{"formula": "OsBrCl4", "space_group": "P-1", "property": "orbital make-up of the electronic states", "method": {"name": "r²SCAN+rVV10, with Löwdin's projections of the states", "program": "our DFT code", "known_error": "In our tests on 61 crystals, our DFT code and VASP agreed within 0.05 eV on a centre and 1 point on a share nine times in ten, but another choice of orbitals often changes a share by 10 to 60% of itself, and typically moves a centre by 0.1 eV, or by 0.3 for an early metal's d and 0.7 for a metal's p."}, "notes": ["Our DFT code projects the states on free atoms' orbitals, made orthogonal by Löwdin's method, and our own script averages over energy, so counts and shares are approximate.", "A shell's centre is the mean energy of the middle 80% of its filled states, over all its element's atoms, and its marks are the means around their 10% and 90% points. Its count includes its share of the bonds, so a formally empty shell has one too.", "Energies are from the valence-band top, and states are counted down to −12 eV, or −17 for Br 4p and Cl 3p. A shell may have gaps between its marks, so its centre is a mean and needn't be a level. Weight in a distant band can pull a mark far out, and the centre too.", "The shares of the highest filled and the lowest empty state are means over any states that are degenerate with them. Those within 0.3 eV can differ, since a flatter band nearby can outweigh that state.", "The rest of the states lies in shells that aren't named, such as most elements' outer s, or in no orbital, as between the atoms. Most metals' empty p shells aren't projected on, so their neighbours' counts and shares take in part of that weight.", "These states are calculated without spin–orbit coupling, which would split Br 4p and Os 5d.", "The remaining notes are on the crystal's structure and ground state.", "Without a U, the gap in r²SCAN+rVV10 of a compound with moments on an open d shell can be several times too narrow.", "With spin–orbit coupling a gap in r²SCAN+rVV10 is usually too narrow, so it needn't be nearer the real one than the gap without.", "The magnetic orders were compared without spin–orbit coupling, which is strong on Os, and can change which is lowest.", "r²SCAN+rVV10 can choose the wrong magnetic order, or give one to a crystal that really has none."], "structure": {"cell": {"a": 6.03, "b": 6.684, "c": 8.996, "alpha": 108.97, "beta": 90.04, "gamma": 116.85}, "sites": [["Os", "2i", 0.0987, 0.2068, 0.2103], ["Br", "2i", 0.0858, 0.8108, 0.5588], ["Cl", "2i", 0.1169, 0.6185, 0.852], ["Cl", "2i", 0.2493, 0.1824, 0.9542], ["Cl", "2i", 0.3051, 0.0091, 0.2482], ["Cl", "2i", 0.4415, 0.5659, 0.3294]], "relaxed_in": "r²SCAN+rVV10", "starting_structure": "a calculated one from the Open Quantum Materials Database"}, "values": {"filled_shells": {"Os 5d": {"electrons_per_atom": 5.9, "centre_eV": -3.72, "lower_mark_eV": -5.5, "upper_mark_eV": -0.4}, "Br 4p": {"electrons_per_atom": 5.1, "centre_eV": -2.22, "lower_mark_eV": -4.7, "upper_mark_eV": -0.5}, "Cl 3p": {"electrons_per_atom": 5.3, "centre_eV": -2.63, "lower_mark_eV": -5.2, "upper_mark_eV": -0.7}}, "shares_within_0.3_eV_of_the_valence_band_top_percent": {"Cl 3p": 50, "Os 5d": 31, "Br 4p": 18, "the rest": 1}, "shares_within_0.3_eV_of_the_conduction_band_bottom_percent": {"Os 5d": 58, "Cl 3p": 25, "Br 4p": 16, "the rest": 2}, "shares_of_the_highest_filled_state_percent": {"Cl 3p": 64, "Os 5d": 32, "Br 4p": 2, "the rest": 1}, "shares_of_the_lowest_empty_state_percent": {"Os 5d": 63, "Br 4p": 19, "Cl 3p": 17, "the rest": 1}}, "ground_state": {"method": "r²SCAN+rVV10", "program": "our DFT code", "energy_above_hull_meV_per_atom": 0, "magnetic_order": "antiferromagnetic"}, "run_times": {"this_property": ["Our DFT code, r²SCAN+rVV10 single point with density of states (24 atoms, 60 k-points, 378-point k-mesh for the density of states, spin-polarised): 2.7 min on 16 vCPUs (Intel Xeon)."]}}